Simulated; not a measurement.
{"title": "Selective deposition: a molecule's loss from a full layer of SiMe₃(NMe₂) [(dimethylamino)trimethylsilane] on bare Co(0001), by heat", "notation": "A star marks what is bound to the surface. Where an atom or a bond is called the face's, it may be the layer's.", "scope": "Only a few sorts of loss were searched, and “the by-product” is whatever leaves the layer. The molecule's going back as it came isn't among them. What a scission leaves on the metal wasn't followed further.", "series": [{"series": "Selective deposition: a molecule's loss from a layer of SiMe₃(NMe₂) [(dimethylamino)trimethylsilane] on each surface, by heat", "what_changes": "the surface"}, {"series": "Selective deposition: a molecule's loss from a layer of each inhibitor on bare Co(0001), by heat", "what_changes": "the inhibitor"}], "method": {"slab": "The slab was cut from the bulk crystal, with 4 atomic layers. The lowest 2 are held at the bulk's places. Its pattern was then repeated in a wider cell. It carries a layer of SiC₅H₁₄N from SiMe₃(NMe₂), held by N–Co and C–Co bonds (SiMe₃(NMe₂) → SiC₅H₁₄N* + ½ H₂), with 3 in the cell, or 2.0 per nm². Learned potentials proposed that packing, and it's full by our own criterion. For each sort of loss up to three molecules were tried, from the half that the potential finds better held (or the nearest pairs, for a disulfide), and the easiest is given. A weaker one may go sooner, and the last ones later. For this record DFT relaxed all but the 56 held atoms of the slab's 175 (Co₁₁₂Si₃C₁₅H₄₂N₃), in a periodic cell of 13.03 by 13.03 Å at 120° (1.47 nm²) that is 27.5 Å high.", "dft": "Plane-wave PAW DFT in our DFT code, with a cutoff of 510 eV (around which the plane waves fade out), a 2×2 mesh of k-points shifted from Γ by 0.5 and 0.5 of a step, Gaussian smearing of 0.2 eV and a dipole correction. Structures were converged on r²SCAN+rVV10's own forces, to 0.03 eV/Å unless a doubt says otherwise, by our optimiser, in which a learned potential only chooses the next point. Each energy is then a single point with a search for lower electronic states, magnetic ones included. That search keeps the slab's magnetic order.", "search_for_reactions": "The sorts of reaction were chosen by rule, from the molecule's groups and the face's sites. Each was searched with the potential PET-OMat (PET-OMat-S 1.0, learned from PBE with spin), with D3(BJ) added, from many conformers at a few sites of each kind, by climbing from half-made bonds and by driving them. DFT followed the likeliest paths of the likeliest sorts, going by their tops and by how firmly their products are held. A product is its own path's, and a lower one may lie at another site. A saddle has a negative curvature in DFT, and was followed down on both sides. No barrier was searched for between the layer and a path's own start. A lower path, or another reaction altogether, may exist.", "states": "All of these are r²SCAN+rVV10's, unless a key names another method. An atom's number is its place in the cell, and a bonded neighbour is any atom within about 1.3 times the sum of the covalent radii, which at a saddle can be a mere contact. Energies count from the surface before the step, with any arriving gas far away. An imaginary wavenumber is from DFT's curvature along a direction that the optimiser's model gave, so its size is a lower limit. Atoms' moments are Hirshfeld's. The dipole is the whole cell's, and is positive where its positive end is on top. Lists of vibrations hold the other atoms still, and so can give a smaller imaginary one. Positions are those of the molecule and the atoms that hold it, with the vacuum along +z."}, "known_errors": ["This method's transition states missed our check against measurements: r²SCAN+rVV10 put 18 of 19, mostly of small molecules on silicon and metals, lower against the gas than experiments do, and was off by 0.38 eV on average (76% of their mean size, or 3.7 decades in a rate at 250 °C), and rev-vdW-DF2 by 0.30 eV (59%). A second check judged r²SCAN+rVV10's mean errors by pass marks that we fixed beforehand. Its measurements are mostly of small molecules, and its desorptions mostly of weakly bound ones, near 200 K. The 55 free-energy barriers to desorption from metals were 22% off, mostly too high, which passes, but is no better than guessing one value for all (rev-vdW-DF2 was 30% off, mostly too low, and misses). Without Au and Ag r²SCAN+rVV10's error is 32%, which would miss. The 31 on bare oxides and graphite were 18% off, which passes (rev-vdW-DF2 was 29% off, and misses). The 20 prefactors of desorption were 1.5 decades off, mostly too high, which only just passes, but is no better than guessing one value for all. The 16 free-energy barriers to a first reaction on metals were 26% off, mostly too low, which misses (rev-vdW-DF2 was 26% off, mostly too low, and misses). The 14 free-energy barriers to a layer's decomposition on metals were 51% off, mostly too high, which misses, and is no better than guessing one value for all (rev-vdW-DF2 was 50% off, and misses). The worst was four times too high, in a perfect layer that left its fragments no free site, and 3 more layers gave no value. The 10 chances that a precursor reacts at a collision were 4.2 decades off, too high in 8, which misses, and is no better than guessing one value for all (rev-vdW-DF2 was 4.0 decades off, too high in 8, and misses). About half of those references are our estimates from the dose that saturates a face, whereas the calculation is for its best site. The 12 chances that H₂ or CH₄ reacts at a collision with a metal were 1.6 decades off, too high in 12, which passes (rev-vdW-DF2 was 1.0 decades off, too high in 10, and passes). The 43 full layers' densities were 27% off, which misses. On metals the outcome was right for 42 of 43 molecules that react on heating, and 18 of 27 that leave whole, which misses. Another 5 of its slowest cases hadn't ended. No rate was checked for a precursor of Mo, Ru or Hf, on a native oxide, or for any precursor on a layer.", "Four cases with cobalt's spin, three of them on its oxide, were repeated in VASP as r²SCAN+rVV10 single points. Of their 14 energies, 12 agree within 0.03 eV (by 1% of their mean size, on average). The other two are 0.4 and 1.1 eV higher in VASP (32% and 24%), which kept another spin in the first, and probably another electronic state in the second. Two repeats on the metal didn't finish.", "Outside the rates, energies are electronic ones, extrapolated to no smearing, with no zero-point, thermal or entropy terms and no spin–orbit coupling. They hold for this slab and coverage, and the slab's size wasn't varied for this case.", "The layer is one small, perfect patch, and its neighbours' rearranging adds noise to every energy. A molecule beside a gap, a step or an earlier loss may go much sooner. One that has made further bonds to the face or to its neighbours, which this layer leaves out, may go much later.", "These are calculated steps on ideal slabs, and no forecast of whether or where a film grows, even where the methods agree. A rule that we built on such steps called 22 of 50 published cases of selective deposition rightly (44%), where always saying “no selectivity” gets 25."], "doubts": ["Only the scission of one of each molecule's Si–C bonds was searched. Its other bonds may part far sooner.", "Some of these results are doubtful; see the notes after them."], "reactions": [{"sort": "Si–C scission", "equation": "C₅H₁₄NSi* → CH₃* + C₄H₁₁NSi*", "reacting_bonds": {"where_the_path's_search_began": "with the C brought to a Co atom bonded to nine Co, for the second molecule that was tried", "bonds_to_break": ["Si113–C114"], "pairs_that_the_search_drew_together": ["C114–Co105", "Si113–Co105"], "bonds_free_to_break_or_stay": ["N127–Co101"]}, "outcome": "One saddle was found on the path.", "values": [{"quantity": "energy of the highest saddle, from the surface before it", "eV": {"r²SCAN+rVV10": 1.04, "optB88-vdW": 1.03, "rev-vdW-DF2": 0.93, "RPBE": 1.35}}, {"quantity": "reaction energy with all the products on the surface, from the surface before it", "eV": {"r²SCAN+rVV10": 0.1, "optB88-vdW": 0.28, "rev-vdW-DF2": 0.13, "RPBE": 0.72}}], "states": [{"state": "the path's start", "is": "a minimum", "energy_eV": 0.0, "lengths_Å": {"Si113–C114": 1.85, "C114–Co105": 3.18, "Si113–Co105": 3.88, "N127–Co101": 2.08}}, {"state": "the saddle", "is": "a saddle", "energy_eV": 1.04, "lengths_Å": {"Si113–C114": 2.02, "C114–Co105": 2.36, "Si113–Co105": 2.48, "N127–Co101": 2.0}, "imaginary_wavenumber_per_cm": 118, "bonded_neighbours_Å": {"Co101": "N127 2.00, C126 2.27, 9 Co at 2.45 to 2.53", "Co105": "C114 2.36, 9 Co at 2.44 to 2.62, Si113 2.48", "Si113": "N127 1.84, C118 1.89, C122 1.91, C114 2.02, Co105 2.48", "C114": "H117 1.09, H116 1.10, H115 1.11, Si113 2.02, Co105 2.36", "N127": "C126 1.45, C128 1.46, Si113 1.84, Co101 2.00"}, "bader_charges_e": {"Co101": 0.19, "Co105": -0.06, "Si113": 2.67, "C114": -0.68, "N127": -1.42}, "moments_muB": {"cell": 200.12, "Co101": 1.63, "Co105": 1.6, "Si113": -0.08, "C114": -0.03, "N127": -0.02}, "work_function_eV": 3.02, "dipole_e_Å": 1.73}, {"state": "the path's end", "is": "a minimum", "energy_eV": 0.1, "lengths_Å": {"Si113–C114": 3.75, "C114–Co105": 2.29, "Si113–Co105": 2.99, "N127–Co101": 2.05}, "bonded_neighbours_Å": {"Co101": "N127 2.05, C126 2.08, 9 Co at 2.45 to 2.56", "Co105": "C114 2.29, 9 Co at 2.41 to 2.55", "Si113": "N127 1.83, C118 1.90, C122 1.92, Co92 2.32", "C114": "H116 1.09, H115 1.11, H117 1.11, Co104 2.09, Co109 2.12, Co105 2.29", "N127": "C126 1.44, C128 1.46, Si113 1.83, Co101 2.05"}, "bader_charges_e": {"Co101": 0.16, "Co105": 0.15, "Si113": 2.09, "C114": -0.46, "N127": -1.44}, "moments_muB": {"cell": 200.62, "Co101": 1.55, "Co105": 1.84, "Si113": -0.05, "C114": 0.02, "N127": 0.01}, "work_function_eV": 3.03, "dipole_e_Å": 1.73, "other_bonds_since_the_reactants": "Co92–Si113, Co104–C114 and Co109–C114 formed"}], "vibrations_at_its_top": {"method": "r²SCAN+rVV10, harmonic, with imaginary wavenumbers written as negative", "moving_atoms": "C2H6CoSi", "zero_point_energy_less_the_reactants_eV": -0.05, "wavenumbers_per_cm": [3106, 3083, 3080, 3002, 2984, 2731, 1460, 1454, 1427, 1386, 1261, 1182, 817, 777, 722, 655, 587, 494, 442, 360, 331, 263, 246, 210, 197, 180, 178, 157, 104, -112]}, "positions_Å": {"the saddle": "Co101 4.67 9.16 12.14; Co105 6.60 7.54 12.32; Si113 6.03 8.21 14.64; C114 7.53 6.88 14.38; H115 8.42 6.93 13.72; H116 7.96 7.23 15.33; H117 7.21 5.85 14.52; C118 6.87 9.70 15.43; C122 5.33 7.15 16.06; C126 3.49 7.99 13.68; N127 4.45 8.97 14.12; C128 3.89 10.08 14.89", "the path's end": "Co92 7.01 9.91 12.05; Co101 4.63 9.19 12.22; Co104 6.05 5.09 12.00; Co105 6.57 7.54 12.06; Co109 8.37 5.90 12.00; Si113 6.29 9.58 14.23; C114 7.03 5.95 13.64; H115 8.02 5.76 14.09; H116 6.65 6.87 14.09; H117 6.37 5.14 14.01; C118 6.54 11.23 15.13; C122 6.89 8.42 15.64; C126 3.81 8.15 13.83; N127 4.47 9.35 14.25; C128 3.60 10.33 14.89"}}], "rates": {"about": "Rates are by transition-state theory, from each named method's energies on r²SCAN+rVV10's structures, with a value for each temperature. The spread is the range of the methods' logarithms. rev-vdW-DF2 and optB88-vdW are close kin, so their agreement shows little. Gases are ideal, with their translation, rigid rotation, symmetry number and spin. Calculated vibrations are r²SCAN+rVV10's harmonic ones, of the whole molecule and of the surface's light atoms that it engages. A small imaginary one counts as real, and any under 50 cm⁻¹ is raised to that. Estimated vibrations come from a rule of ours, which turns a gas's rigid motions into soft vibrations and is fitted to calculated ones, so their prefactors are only typical ones. On 919 calculated states, most of them outside that fit, it misses the free energy's thermal part by 12% on average (about 13-fold in a rate at 280 °C), and by far more with bulky ligands, so it's shifted to match a like calculated state where there is one. “At once” marks a constant over kT/h, about 10¹³ s⁻¹, where this theory fails and no spread is given. A reaction's rate is how fast an unreacted site is converted for good, if that were its only reaction. A product can fall back until its by-product leaves, or until a further step uses it up, which is assumed to take a second. Only the time that a site spends unreacted is counted, so a rate can exceed that step's. Tunnelling, other conformers and a weakly bound molecule's free gliding are left out, so the spread isn't the whole error. These are single steps on an ideal face, and not rates of growth.", "celsius": [150, 250, 350, 450], "reactions": [{"equation": "C₅H₁₄NSi* → CH₃* + C₄H₁₁NSi*", "note": "By r²SCAN+rVV10 at 150 °C its product mostly falls back, so its rate rests on the assumed further step, and would be higher if that is quicker, as when its parts move apart on the metal or one of them desorbs.", "vibrations": "calculated and estimated", "over_its_transition_state": {"log10_prefactor_per_second_at_250_C": 12.5, "arrhenius_activation_energy_eV_at_250_C": {"r²SCAN+rVV10": 1.0, "rev-vdW-DF2": 0.89, "optB88-vdW": 0.99}, "log10_rate_constant_per_second": {"r²SCAN+rVV10": [0.6, 2.9, 4.4, 5.5], "rev-vdW-DF2": [1.9, 3.9, 5.3, 6.3], "optB88-vdW": [0.7, 3.0, 4.5, 5.6], "spread": [1.3, 1.0, 0.9, 0.8]}}, "log10_reverse_rate_constant_per_second": {"r²SCAN+rVV10": [1.7, 4.0, 5.5, 6.6], "rev-vdW-DF2": [3.4, 5.3, 6.6, 7.6], "optB88-vdW": [4.1, 5.9, 7.1, 8.0], "spread": [2.4, 1.9, 1.6, 1.4]}, "log10_rate_of_first_reaching_its_product_per_site_per_second": {"r²SCAN+rVV10": [0.6, 2.9, 4.4, 5.5], "rev-vdW-DF2": [1.9, 3.9, 5.3, 6.3], "optB88-vdW": [0.7, 3.0, 4.5, 5.6], "spread": [1.3, 1.0, 0.9, 0.8]}, "log10_rate_per_site_per_second": {"r²SCAN+rVV10": [-1.1, -1.1, -1.1, -1.1], "rev-vdW-DF2": [-1.5, -1.4, -1.3, -1.3], "optB88-vdW": [-3.3, -2.9, -2.6, -2.4], "spread": [2.2, 1.8, 1.5, 1.3]}}]}, "notes_on_the_results": {"doubts": ["In C₅H₁₄NSi* → CH₃* + C₄H₁₁NSi* nothing was followed to the gas. Its products lie where the path ended, which may be far above their lowest places. So the molecule may decompose nearly as fast as it crosses that top."]}, "run_times": ["r²SCAN+rVV10 relaxation in our DFT code, with the learned potential PET-OMat choosing the steps, 2 runs (175 atoms): 1,832 to 1,979 s each on 32 vCPUs (Intel Xeon).", "r²SCAN+rVV10 single point in our DFT code, with a search for lower electronic states, 5 runs (175 atoms): 527 to 1,130 s each on 32 vCPUs (AMD EPYC, Intel Xeon).", "search for the step's paths with the learned potential PET-OMat and D3(BJ) (175 atoms): 2,583 s on 32 vCPUs (AMD EPYC).", "r²SCAN+rVV10 search for saddles and their ends in our DFT code, with the learned potential PET-OMat choosing the steps (175 atoms): 6,442 s on 32 vCPUs (AMD EPYC).", "rev-vdW-DF2 single point in our DFT code, with a search for lower electronic states (175 atoms): 784 s on 32 vCPUs (Intel Xeon).", "optB88-vdW single point in our DFT code, with a search for lower electronic states (175 atoms): 272 s on 32 vCPUs (AMD EPYC).", "RPBE single point in our DFT code, with a search for lower electronic states (175 atoms): 243 s on 32 vCPUs (AMD EPYC).", "rev-vdW-DF2 single points on 2 structures in our DFT code, with a search for lower electronic states (175 atoms): 629 s on 32 vCPUs (AMD EPYC).", "optB88-vdW single points on 2 structures in our DFT code, with a search for lower electronic states (175 atoms): 465 s on 32 vCPUs (AMD EPYC).", "RPBE single points on 2 structures in our DFT code, with a search for lower electronic states (175 atoms): 458 s on 32 vCPUs (AMD EPYC).", "r²SCAN+rVV10 force constants by finite differences in our DFT code, 2 runs (175 atoms): 5,876 to 8,207 s each on 32 vCPUs (AMD EPYC, Intel Xeon)."]}